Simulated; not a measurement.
{"material": "amorphous As₃₈Ge₁₃Se₄₉", "nominal_atomic_percent": {"As": 38.0, "Ge": 13.0, "Se": 49.0}, "how_its_cells_were_made": "A learned potential (a NEP) cooled 6 melts of about 100 atoms (starting temperature 1200 K) at 0.7 K/ps, under 0.3 GPa, and another, PET-MAD, annealed them. VASP, in r²SCAN+rVV10 without spin, then relaxed each glass's atoms and volume at 0 K. The melts were cooled under a load, which was chosen to bring six trial glasses near their measured densities. So fast a quench leaves more disorder than a real glass has, and the composition may really crystallise or unmix.", "cells": 6, "density": {"method": "The volume that VASP's r²SCAN+rVV10 gave after the learned potential's quench.", "known_error": "It was about 4% under the measured density in 32 chalcogenide glasses and films.", "g_per_cm3": 4.42}, "thermal_conductivity": {"method": "Calculated by the harmonic theory of Allen and Feldman, in r²SCAN+rVV10 without spin, by our plane-wave PAW DFT code. That relaxed each cell's atoms again at its volume, to 0.003 eV/Å, and found its force constants by perturbation theory, at 300 eV and Γ. They were interpolated to 4×4×4 wavevectors, with the long-ranged forces of the Born charges. A mode's diffusivity sums its couplings to the others by the heat flux, and we gave that sum's delta function a Gaussian's standard deviation of 0.41 to 0.42 meV, which is four spacings of the lower half of the modes. The modes have Bose–Einstein statistics, and the structure is frozen at every temperature. Anharmonicity, the long free paths of sound waves, any electrons' heat and a film's interfaces are left out.", "known_error": "It usually reads low, and it failed its check on changes. For about 35 chalcogenide glasses and films at room temperature, it gave a median of about 0.75 of the measured value, and 0.6 to 1.15 for eight in ten. Most bulk selenides read about 0.7, as did Ge₂Sb₂Te₅, the best-measured film, while one laboratory's films and two Te-rich glasses mostly read high. It followed the changes among bulk Ge–Ga–Se glasses, but among like tellurides it did worse than assuming none. Other temperatures are unchecked, and many such glasses soften or crystallise below 600 K.", "numerical_tests": "In tests on about ten chalcogenide cells, another k-point moved the value at 300 K by up to 4%, and the recommended 500 eV by about 1% at most. Leaving out the Born charges' forces lowered it by 2 to 6%. VASP's force constants, with our own sum, gave 7% more in one cell. Twice the atoms moved GeSe₂'s by −1 ± 3%.", "cautions": ["Some of these results are doubtful; see the notes after them."], "at_300_k_w_per_m_k": 0.154, "its_standard_error_over_the_cells": 0.003, "by_cell_at_300_k_w_per_m_k": {"1": 0.145, "2": 0.163, "3": 0.155, "4": 0.15, "5": 0.163, "6": 0.15}, "thermal_diffusivity_at_300_k_mm2_per_s": 0.113, "by_temperature_w_per_m_k": {"100 K": 0.139, "150 K": 0.147, "200 K": 0.151, "250 K": 0.153, "300 K": 0.154, "400 K": 0.156, "500 K": 0.156, "600 K": 0.156}, "notes_on_the_results": {"cautions": ["In cell 2, some interpolated modes away from Γ are imaginary, and are left out."]}}, "minimum_thermal_conductivity": {"method": "Cahill and Pohl's formula, for comparison, with the speeds of sound from Voigt's averages of VASP's r²SCAN+rVV10 elastic constants. For those a learned potential proposed how the ions follow a strain.", "known_error": "It reads high. For about 35 chalcogenides, the value at 300 K was a median 1.3 times the measured one, and 1.1 to 2.1 for eight in ten. Such cells' Young's moduli average about 14% under the measured ones, so the speeds are probably a little low.", "longitudinal_and_transverse_speeds_km_per_s": [2.32, 1.22], "at_300_k_w_per_m_k": 0.28, "at_high_temperature_w_per_m_k": 0.28}, "thermodynamics": {"method": "Our harmonic sums over the same r²SCAN+rVV10 modes of our DFT code, at constant volume.", "known_error": "They weren't checked against measurements. They leave out anharmonicity, expansion, the glass transition and the configurational entropy.", "heat_capacity_j_per_g_k": {"100 K": 0.22, "150 K": 0.266, "200 K": 0.289, "250 K": 0.301, "300 K": 0.308, "400 K": 0.315, "500 K": 0.319, "600 K": 0.321}, "vibrational_entropy_at_300_k_j_per_k_and_mole_of_atoms": 40.2, "zero_point_energy_mev_per_atom": 27.7}, "vibrations": {"method": "Our sums over the same harmonic r²SCAN+rVV10 modes and Allen–Feldman diffusivities of our DFT code, with the cells pooled. A participation ratio is 1 where all atoms share a mode's energy equally.", "known_error": "They weren't checked against measurements. In four cells of various glasses, VASP's wavenumbers agreed within about 5 cm⁻¹ (root mean square). So small a cell describes the lowest band poorly, and overstates a localised mode's participation ratio.", "columns": ["per cent of the modes", "their mean diffusivity in mm²/s", "per cent of the conductivity at 300 K", "their mean participation ratio at Γ", "per cent of the infrared intensity at Γ, by the Born charges of every cell"], "by_wavenumber_per_cm": {"0 to 20": [2.5, 0.479, 11.2, 0.38, 0.2], "20 to 40": [8.0, 0.306, 22.9, 0.47, 0.9], "40 to 60": [9.5, 0.229, 20.2, 0.47, 1.7], "60 to 80": [10.0, 0.168, 15.5, 0.45, 2.8], "80 to 100": [10.1, 0.122, 11.3, 0.44, 3.3], "100 to 120": [8.1, 0.091, 6.7, 0.41, 4.2], "120 to 140": [5.7, 0.063, 3.3, 0.31, 2.3], "140 to 160": [2.4, 0.019, 0.4, 0.14, 1.7], "160 to 180": [1.5, 0.01, 0.1, 0.08, 2.8], "180 to 200": [3.9, 0.014, 0.5, 0.1, 6.0], "200 to 220": [5.8, 0.02, 1.0, 0.12, 14.1], "220 to 240": [9.3, 0.027, 2.1, 0.17, 19.5], "240 to 260": [9.6, 0.031, 2.4, 0.2, 16.1], "260 to 280": [7.4, 0.028, 1.7, 0.18, 11.6], "280 to 300": [4.5, 0.016, 0.6, 0.09, 8.3], "300 to 320": [1.5, 0.006, 0.1, 0.04, 3.7], "320 to 340": [0.1, 0.002, 0.0, 0.02, 0.7]}}, "dielectric_response": {"method": "Perturbation theory in r²SCAN+rVV10 by our DFT code, on one shifted k-point, with the ions' part from the harmonic modes at Γ. One soft mode can dominate that part in a cell, so these are medians over every cell.", "known_error": "These weren't checked against measurements, and defect levels in a quenched cell's gap can inflate them. In 99 chalcogenide cells the electronic constant was a median 6% above that of a method in VASP, and the static one 9%. In cells 1, 2, 4 and 5, the program warned that the k-points may be too few for this response.", "electronic_dielectric_constant": 8.39, "static_dielectric_constant": 12.2, "mean_born_charges_e": {"As": 0.86, "Ge": 2.34, "Se": -1.29}}, "run_times": ["r²SCAN+rVV10 relaxation, perturbation theory with a field and Allen–Feldman sums in our DFT code, 6 runs (100 atoms): 927 to 1,128 s each on 16 vCPUs (AMD EPYC)."]}